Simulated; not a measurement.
{"material": "amorphous Zr₂Al₂O₇", "nominal_atomic_percent": {"Al": 18.18, "O": 63.64, "Zr": 18.18}, "how_its_cells_were_made": "The learned potential PET-MAD-S 1.6 cooled 6 melts of about 99 atoms (starting temperature 3500 to 3900 K) at 78 to 86 K/ps, with its pressure corrected to DFT's, to 45% of their starting temperature, and then to 300 K in a few ps. VASP, in r²SCAN+rVV10 without spin, then relaxed each glass's atoms and volume at 0 K. Springs kept the hot anions from pairing. So fast a quench leaves more disorder than a real glass has, and the composition may really crystallise or unmix.", "cell": "Number 3 of 6. One cell's values scatter about the glass's.", "atoms_in_the_cell": {"Al": 18, "O": 63, "Zr": 18}, "structure": {"method": "A learned potential's quench, last relaxed in r²SCAN+rVV10 by our DFT code.", "cubic_cell_side_angstrom": 10.433, "positions_angstrom": {"Al": [[1.17, 6.78, 9.89], [2.73, 1.36, 5.81], [10.2, 3.46, 3.6], [5.15, 9.04, 8.58], [8.25, 1.59, 5.48], [0.14, 10.06, 4.82], [9.94, 6.44, 3.08], [6.43, 6.51, 7.3], [0.05, 9.15, 1.61], [5.13, 4.47, 8.58], [3.95, 1.88, 8.8], [0.51, 8.79, 7.42], [2.29, 3.98, 7.28], [8.1, 9.12, 8.27], [10.13, 4.07, 0.82], [9.87, 3.67, 6.35], [7.94, 8.11, 1.18], [5.88, 5.57, 4.05]], "O": [[2.67, 5.9, 10.16], [3.39, 5.88, 4.64], [0.57, 4.54, 4.99], [0.54, 0.27, 0.65], [3.81, 1.09, 7.18], [7.97, 7.6, 7.22], [8.85, 0.07, 4.88], [8.64, 2.34, 7.1], [1.28, 8.23, 0.53], [7.2, 1.28, 10.15], [9.61, 7.59, 1.85], [6.29, 9.32, 4.91], [4.98, 4.03, 4.27], [0.22, 7.27, 8.37], [2.89, 3.12, 5.87], [9.75, 2.4, 2.12], [6.63, 10.02, 7.83], [1.83, 8.02, 6.4], [7.11, 5.04, 8.33], [3.5, 2.71, 2.56], [3.93, 8.23, 4.3], [10.06, 8.53, 5.75], [1.56, 9.71, 8.44], [7.29, 4.88, 3.24], [4.6, 0.13, 9.45], [9.58, 9.98, 7.87], [5.16, 4.98, 10.39], [9.62, 1.97, 9.48], [7.48, 6.39, 0.55], [3.77, 8.23, 9.46], [1.15, 0.57, 5.97], [5.25, 6.34, 2.48], [3.21, 0.4, 1.36], [4.79, 5.76, 7.4], [2.63, 5.17, 2.28], [1.02, 7.01, 3.8], [5.74, 2.78, 8.36], [4.32, 2.46, 0.08], [3.42, 3.71, 8.6], [0.79, 3.03, 7.39], [6.33, 6.59, 5.45], [1.29, 2.5, 3.73], [2.25, 1.41, 9.31], [9.09, 2.97, 4.84], [9.08, 6.5, 4.61], [1.31, 3.22, 0.75], [4.54, 8.79, 6.94], [9.54, 5.21, 7.17], [6.28, 2.64, 1.87], [6.52, 1.64, 5.28], [10.06, 4.82, 2.44], [6.18, 8.73, 0.9], [8.72, 9.8, 1.48], [3.79, 8.23, 1.61], [0.73, 10.01, 3.13], [3.99, 0.87, 4.67], [5.65, 0.3, 2.64], [7.4, 8.01, 3.07], [2.08, 5.65, 6.95], [8.53, 8.26, 9.76], [8.38, 3.84, 0.19], [6.06, 7.51, 8.86], [10.32, 5.54, 10.2]], "Zr": [[5.49, 8.75, 3.02], [4.98, 7.12, 0.26], [0.57, 1.14, 8.27], [2.79, 4.03, 4.03], [2.86, 7.09, 3.0], [2.58, 9.75, 10.18], [5.36, 0.1, 6.17], [3.12, 4.12, 0.55], [3.56, 7.11, 6.26], [8.0, 8.17, 5.04], [8.97, 1.17, 0.79], [6.84, 4.65, 1.42], [0.38, 6.43, 5.95], [5.34, 2.16, 3.64], [5.42, 0.96, 0.75], [8.75, 6.31, 9.08], [1.66, 1.45, 2.04], [7.7, 2.84, 8.81]]}}, "density": {"method": "The volume that VASP's r²SCAN+rVV10 gave after the learned potential's quench.", "known_error": "It was 4% from the measured density (root mean square) in 45 oxide glasses and dense films.", "g_per_cm3": 4.58}, "thermal_conductivity": {"method": "Calculated by the harmonic theory of Allen and Feldman, in r²SCAN+rVV10 without spin, by our plane-wave PAW DFT code. That relaxed the cell's atoms again at its volume, to 0.003 eV/Å, and found its force constants by perturbation theory, at 500 eV and Γ. They were interpolated to 4×4×4 wavevectors, with the long-ranged forces of the Born charges. A mode's diffusivity sums its couplings to the others by the heat flux, and we gave that sum's delta function a Gaussian's standard deviation of 1.3 meV, which is four spacings of the lower half of the modes. The modes have Bose–Einstein statistics, and the structure is frozen at every temperature. Anharmonicity, the long free paths of sound waves, any electrons' heat and a film's interfaces are left out.", "known_error": "It usually reads low, and it failed its check on films. For about 55 bulk oxide glasses at room temperature, it gave a median 0.8 of the measured value, and 0.65 to 1.1 for eight in ten. About a quarter of those were measured as diffusivities, which we multiplied by our own heat capacities. For 19 oxide and nitride films the median was 0.8 too, but that range was 0.5 to 1.6, and it predicted the changes between one laboratory's films no better than assuming none. In–Zn and In–Ga–Zn oxides read 0.45 to 0.75, and no oxide of Hf or Zr could be checked. Other temperatures are nearly unchecked, and the cold values can be much lower still, as Si₃N₄'s was at 100 K.", "cautions": ["Some of these results are doubtful; see the notes after them."], "at_300_k_w_per_m_k": 1.13, "along_x_y_and_z_at_300_k_w_per_m_k": [1.09, 1.2, 1.11], "by_temperature_w_per_m_k": {"100 K": 0.48, "150 K": 0.719, "200 K": 0.902, "250 K": 1.04, "300 K": 1.13, "400 K": 1.25, "500 K": 1.32, "600 K": 1.37}, "notes_on_the_results": {"cautions": ["In this cell, some interpolated modes away from Γ are imaginary, and are left out."]}}, "dielectric_response": {"method": "Perturbation theory in r²SCAN+rVV10 by our DFT code, on a shifted 2×2×2 mesh, with the ions' part from the harmonic modes at Γ. One soft mode can dominate that part in a cell.", "known_error": "These weren't themselves checked against measurements. In 356 oxide cells both constants were a median 2% above those of a method in VASP, whose static constant erred by about 25% against measured oxides. That one was 1.6 to 1.8 times too high for five of nine films with much La or Zr, and only 0.4 to 0.6 of the four highest measured constants, those of Nb₂O₅, SrTa₂O₆, LaLuO₃ and a bismuth borate.", "electronic_dielectric_constant": 3.91, "static_dielectric_constant": 17.8, "mean_born_charges_e": {"Al": 3.0, "O": -2.25, "Zr": 4.86}}, "run_times": ["r²SCAN+rVV10 relaxation, perturbation theory with a field and Allen–Feldman sums in our DFT code (99 atoms): 419 s on 16 vCPUs (AMD EPYC)."]}